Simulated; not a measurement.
{"formula": "ScFe4Ga4Al4", "space_group": "I4/mmm", "property": "magnetic ground state among collinear orders", "method": {"name": "r²SCAN", "program": "dft", "known_error": "On metals of V to Ni other than oxides and halides in our tests, it told rightly whether a magnet has a net moment or is an antiferromagnet in 82 of 96, made strong magnets' net moments 14% too large on average, and gave moments to 13 of 22 that have no magnetic order. Its competing phases and elements may have used any of our builds. Put on one zero, their energies agreed within 0.13 meV per atom in nine of ten, but about one magnetic run in fifty ended in another state."}, "notes": ["The moments are spins alone, and a site's is that within a sphere whose radius is about 0.4 of its atom's shortest bond.", "Moments that are too large can reverse the polarisation's sign, as they do in iron.", "r²SCAN puts the magnetic metals Cr, Fe and Co too low in energy beside many of their compounds, so one that has been made can seem unstable, most of all where that element is among its competing phases.", "In our tests r²SCAN made most magnetic metals' net moments too large, a few by over half. A weak moment can be several times too large, and even a large one may not be real."], "caution": "Some of these results are doubtful; see the notes after them.", "values": {"magnetic_order": "ferromagnetic", "kind_of_order_is_decided_in_this_method": true, "net_moment_μB_per_formula_unit": 7.39, "magnetisation_T": 0.46, "site_moments_μB": {"Sc": -0.18, "Fe": 2.07, "Al": -0.05}, "spin_polarisation_at_fermi_level_percent": -31, "list_of_orders": [{"order": "parallel spins", "energy_meV_per_magnetic_atom": 0}, {"order": "spins opposed in none of the Fe–Fe pairs at 2.52 Å, 1/4 at 4.28 Å and half at 6.06 Å", "energy_meV_per_magnetic_atom": 16.5}, {"order": "spins opposed in none of the Fe–Fe pairs at 2.52 Å, half at 4.28 Å and half at 6.06 Å", "energy_meV_per_magnetic_atom": 26}, {"order": "spins opposed in none of the Fe–Fe pairs at 2.52 Å, half at 4.28 Å and all at 6.06 Å", "energy_meV_per_magnetic_atom": 30}, {"order": "spins opposed in all of the Fe–Fe pairs at 2.52 Å, all at 4.28 Å and none at 6.06 Å", "energy_meV_per_magnetic_atom": 242}]}, "structure": {"cell": {"a": 8.568, "c": 5.049}, "sites": [["Sc", "2a", 0, 0, 0], ["Fe", "8f", 0.25, 0.25, 0.25], ["Ga", "8i", 0.3316, 0, 0], ["Al", "8j", 0.2778, 0.5, 0]], "relaxed_in": "r²SCAN", "starting_structure": "a calculated one, made by putting other elements into a structure from the Materials Project or the Crystallography Open Database and relaxing it with the learned potential PET-OMat"}, "ground_state": {"method": "r²SCAN", "program": "dft", "energy_above_hull_meV_per_atom": 7}, "notes_on_the_results": {"notes": ["By their coarse meshes of k-points, the list's energies can be several meV off.", "The polarisation is averaged over about 0.1 eV, and is negative since it favours the minority spin.", "This is the lowest state found from 16 collinear starts. The list's distances and energies, per Fe, are from rougher runs with fewer k-points, on the structure relaxed from parallel spins. With the two compared states relaxed and with the full k-points, the best other state of short period (spins opposed in none of the pairs at 2.52 Å, half at 4.28 Å and all at 6.06 Å) lies 30 meV per Fe higher. An order that turns over less often, as with two layers up and two down, or unevenly, as with one spin in four, lies closer to parallel spins, at +19.1 meV per Fe with the full k-points, but isn't counted as the best other state. At least one more order whose period is longer than the shortest in its direction lies closer too, and isn't counted either. The list leaves out further states, from +35 up."]}}